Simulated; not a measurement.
{"formula": "Ba4In6O13", "space_group": "Iba2", "property": "core-level shift in X-ray photoemission", "of": {"line": "In 3d", "reference": "indium, in space group 139"}, "method": {"name": "r²SCAN without spin–orbit coupling, with a core electron taken out of one atom in a supercell of 138 atoms, and the valence electrons relaxed (ΔSCF). Our own script subtracts the reference crystal's result", "program": "VASP 6.6.1, with our DFT code and pydefect 0.10.1 for a charged supercell's images", "known_error": "In our tests on 16 lines of oxides with a gap, 11 shifts were 0.4 to 1.5 eV above the measured ones, by 1.1 on average, and the others, which were Ti's and those of the narrow-gap Bi₂O₂Se, were up to 0.8 below them."}, "notes": ["The hole leaves the supercell charged. The screening part includes a correction of +0.36 eV for its periodic images, with the electrons' permittivity of 4.3 to 4.5 that our DFT code gives in r²SCAN.", "Counted from the valence band's top, as the known error's measurements of such crystals are too, a shift tells as much of that top as of the atom's charge. Counted from the Fermi level, as most spectra are, the line would lie higher by up to that top's real distance from the conduction band. The top is r²SCAN's, whose error differs between kinds of state, so a small shift between two crystals with unlike tops may be the functional's.", "The sites of In are numbered as the structure lists them, and a value without a site is the mean over its atoms.", "A positive shift is a higher binding energy than the reference's. The initial-state part is from the level's depth in the ground state, and the screening part is positive where the hole is screened less well than in the reference. Satellites, vibrations and surfaces are left out.", "The level's depth is from the crystal's own cell, and the screening part from two runs of the supercell with the same settings, with the hole and without. There the hole's atom is a species of its own, and the others may have softer PAW files.", "The reference was calculated at its measured structure.", "The remaining notes are on the crystal's structure and ground state.", "The gap of an oxide of Zn, Cd, In or tetravalent Sn in r²SCAN is often half the real one."], "structure": {"cell": {"a": 11.88, "b": 21.009, "c": 5.822}, "sites": [["Ba", "8c", 0.1234, 0.3362, 0], ["Ba", "8c", 0.1313, 0.1559, 0.007], ["In", "8c", 0.1061, 0.4523, 0.5023], ["In", "8c", 0.124, 0.2471, 0.5014], ["In", "8c", 0.1284, 0.0368, 0.5635], ["O", "4a", 0, 0, 0.2895], ["O", "8c", 0.0035, 0.2404, 0.7581], ["O", "8c", 0.0774, 0.4545, 0.8696], ["O", "8c", 0.117, 0.3547, 0.4813], ["O", "8c", 0.1322, 0.1319, 0.4981], ["O", "8c", 0.2195, 0.0351, 0.8968], ["O", "8c", 0.2492, 0.2472, 0.2497]], "relaxed_in": "r²SCAN", "starting_structure": "a calculated one from the Materials Project"}, "values": {"binding_energy_from_the_valence_band_top_eV": 443.57, "binding_energy_shift_eV": -0.33, "initial_state_part_eV": -1.93, "screening_part_eV": 1.59, "binding_energy_from_the_valence_band_top_by_site_eV": {"In1": 443.82, "In2": 442.94, "In3": 443.94}, "binding_energy_shift_by_site_eV": {"In1": -0.08, "In2": -0.96, "In3": 0.04}, "initial_state_part_by_site_eV": {"In1": -1.67, "In2": -2.55, "In3": -1.57}, "screening_part_by_site_eV": {"In1": 1.59, "In2": 1.58, "In3": 1.61}, "counted_from": "the valence band's top", "reference_counted_from": "the Fermi level"}, "ground_state": {"method": "r²SCAN", "program": "our DFT code", "energy_above_hull_meV_per_atom": 32, "magnetic_order": "none"}, "run_times": {"this_property": ["Our DFT code, r²SCAN DFPT permittivity and Born charges with their ground state (46 atoms, 48 k-points, 192-point k-mesh for the density and further k-points of its own for the field's response): 11 min on 16 vCPUs (AMD EPYC).", "pydefect, image-charge correction: 2 s on 4 vCPUs (AMD EPYC).", "Its runs, timed or not, include those on its reference."]}}